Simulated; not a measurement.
{"material": "amorphous BTbO₃ on GaAs", "family": "amorphous insulators on silicon, germanium and other cubic channels", "design": {"channel": "GaAs", "host": "B", "guest": "Tb", "share": 0.5, "nitrogen": 0}, "what": "one periodic stack of amorphous BTbO₃ and GaAs(001), with two interfaces", "formula": "Ga48Tb28As40B28O96", "method": "A stack is periodic, with two abrupt interfaces on GaAs(001), and has no native oxide, interlayer, hydrogen or fixed charge. Both of the channel's faces end in Ga. The insulator has just enough extra anions to take the electrons of the faces' cut bonds. The insulator was melted and quenched between the faces by the learned potential PET-MAD, with every mass set to 25 u, under restraints that keep the channel whole, its back bonds free of anions, the anions apart and the film unpolarised. Then r²SCAN relaxed it for up to about eight steps at one k-point, with the channel's inner planes held, and lined up the two sides by the potentials at their atoms. The insulator's edges are medians over 6 cells of the glass alone, which PET-MAD quenched and r²SCAN relaxed. They are from PBE0 with 1/ε∞ of exact exchange, in one snapshot of PET-MAD's zero-point and 300 K vibrations. The channel's edges are HSE06's at r²SCAN's lattice, with the valence edge raised as spin–orbit coupling raises r²SCAN's. The code is our DFT code, but for the channel's lattice and spin–orbit shift and the glass's ε∞, which are VASP's.", "check_against_measurements": {"summary": "This method failed its check, against internal photoemission from one group on 12 channels and photoemission from seven groups on silicon. Between channels, a change in the insulator's conduction edge over the channel's valence edge was 0.68 eV off (root mean square), where 0.5 was allowed and predicting no change gives 0.70. A change of insulator was 0.69 eV off for electrons, against 0.64, and 0.87 for holes, against 0.92. Without silica, both were about twice as far off as predicting no change. Against internal photoemission, the conduction edges of insulators other than silica lay 0.5 eV too low on silicon, on average, and 0.5 eV too high on germanium. Barriers for holes were 0.7 eV too high on average, and Al₂O₃'s and HfO₂'s on silicon 0.9 to 2.3 eV too high. Nine of the alloy channels weren't compared, SiGe among them. The channel's gap, which the barrier for electrons subtracts, is unchecked, as are the density, the permittivity and the bonds.", "properties": {}}, "known_limit": "Where our DFT code holds a lanthanide's 4f shell in the core, it uses pslibrary's PAW files with an added f projector. That projector was set by agreement with VASP, so a repeat in VASP isn't wholly independent.", "caveats": ["The potential feels no long-range field, and it sets where the ions near the interface end up, and so the interface's dipole. Melting eight pairs again in r²SCAN moved their mean barriers by up to 0.7 eV, and the standard errors leave that out.", "A stack has a gap if r²SCAN gives it over 0.3 eV at its one k-point. The others are averaged in, and the mean is unsound if they are the majority.", "The learned potential treated Tb as Y. DFT has Tb with its 4f shell in the core, so the edges leave out any 4f levels.", "By our own rule, a cell is partly crystallised if its cations' strongest Bragg peak is over half a perfect crystal's. Glassy ones have 0.15 to 0.4 of it, and some lie between.", "The hybrid's gaps of these glasses can miss those of real films by about 2 eV either way. Silica's is 9.9 eV against a measured 8.9 (Afanas'ev and Stesmans, 2000)."], "this_stack": {"electron_barrier_ev": 2.995, "hole_barrier_ev": 2.929, "r2scan_gap_at_one_k_point_ev": 1.624}, "mean_of_all_stacks": {"electron_barrier_ev": 2.703, "hole_barrier_ev": 3.222, "percent_with_a_gap": 100.0}, "partly_crystallised": false, "strongest_bragg_peak_of_the_cations": 0.158, "mean_atom_of_the_channel_faces": {"bonds_to_insulator_anions": 2.0, "bonds_to_insulator_cations": 0.0, "bonds_along_the_face": 0.0, "share_with_under_four_bonds": 0.062}, "largest_force_left_ev_angstrom": 0.04, "quench_ps": 14.4, "structure_from_learned_potential": {"lattice_angstrom": [[11.336, 0.0, 0.0], [0.0, 11.336, 0.0], [0.0, 0.0, 31.952]], "sites_fractional": [["Ga", 0.0131, 0.9954, 0.4382], ["Ga", 0.2228, 0.2072, 0.4474], ["Ga", 0.9873, 0.4815, 0.4443], ["Ga", 0.2778, 0.7814, 0.4363], ["Ga", 0.4898, 0.0007, 0.4652], ["Ga", 0.7769, 0.2688, 0.4536], ["Ga", 0.5196, 0.5224, 0.4375], ["Ga", 0.7953, 0.8, 0.4435], ["As", 0.1242, 0.3644, 0.4015], ["As", 0.384, 0.1237, 0.4039], ["As", 0.1317, 0.8755, 0.3921], ["As", 0.3779, 0.6285, 0.397], ["As", 0.6339, 0.3715, 0.4033], ["As", 0.8771, 0.1323, 0.4027], ["As", 0.6271, 0.892, 0.4059], ["As", 0.8788, 0.63, 0.4013], ["Ga", 0.9996, 0.2506, 0.355], ["Ga", 0.2603, 0.0093, 0.3546], ["Ga", 0.0007, 0.7477, 0.3535], ["Ga", 0.246, 0.4946, 0.3557], ["Ga", 0.4978, 0.2499, 0.3571], ["Ga", 0.7497, 0.0048, 0.3572], ["Ga", 0.5118, 0.7603, 0.356], ["Ga", 0.7529, 0.5039, 0.356], ["As", 0.125, 0.125, 0.3104], ["As", 0.375, 0.375, 0.3104], ["As", 0.125, 0.625, 0.3104], ["As", 0.375, 0.875, 0.3104], ["As", 0.625, 0.125, 0.3104], ["As", 0.875, 0.375, 0.3104], ["As", 0.625, 0.625, 0.3104], ["As", 0.875, 0.875, 0.3104], ["Ga", 0.0, 0.0, 0.2661], ["Ga", 0.25, 0.25, 0.2661], ["Ga", 0.0, 0.5, 0.2661], ["Ga", 0.25, 0.75, 0.2661], ["Ga", 0.5, 0.0, 0.2661], ["Ga", 0.75, 0.25, 0.2661], ["Ga", 0.5, 0.5, 0.2661], ["Ga", 0.75, 0.75, 0.2661], ["As", 0.125, 0.375, 0.2217], ["As", 0.375, 0.125, 0.2217], ["As", 0.125, 0.875, 0.2217], ["As", 0.375, 0.625, 0.2217], ["As", 0.625, 0.375, 0.2217], ["As", 0.875, 0.125, 0.2217], ["As", 0.625, 0.875, 0.2217], ["As", 0.875, 0.625, 0.2217], ["Ga", 0.0, 0.25, 0.1774], ["Ga", 0.25, 0.0, 0.1774], ["Ga", 0.0, 0.75, 0.1774], ["Ga", 0.25, 0.5, 0.1774], ["Ga", 0.5, 0.25, 0.1774], ["Ga", 0.75, 0.0, 0.1774], ["Ga", 0.5, 0.75, 0.1774], ["Ga", 0.75, 0.5, 0.1774], ["As", 0.125, 0.125, 0.133], ["As", 0.375, 0.375, 0.133], ["As", 0.125, 0.625, 0.133], ["As", 0.375, 0.875, 0.133], ["As", 0.625, 0.125, 0.133], ["As", 0.875, 0.375, 0.133], ["As", 0.625, 0.625, 0.133], ["As", 0.875, 0.875, 0.133], ["Ga", 0.0028, 0.001, 0.0877], ["Ga", 0.2552, 0.2504, 0.0863], ["Ga", 0.0017, 0.4961, 0.089], ["Ga", 0.252, 0.7514, 0.0899], ["Ga", 0.4998, 0.9973, 0.0889], ["Ga", 0.7653, 0.2381, 0.0893], ["Ga", 0.5002, 0.4952, 0.0884], ["Ga", 0.7485, 0.7525, 0.0901], ["As", 0.1246, 0.3776, 0.0413], ["As", 0.3907, 0.1266, 0.0427], ["As", 0.1354, 0.881, 0.0439], ["As", 0.371, 0.6263, 0.0467], ["As", 0.639, 0.3608, 0.0488], ["As", 0.8938, 0.1265, 0.0385], ["As", 0.6185, 0.8661, 0.0439], ["As", 0.8817, 0.6326, 0.0479], ["Ga", 0.0448, 0.2409, 0.9882], ["Ga", 0.2515, 0.0127, 0.999], ["Ga", 0.0266, 0.7377, 0.0043], ["Ga", 0.2263, 0.5321, 0.0012], ["Ga", 0.5544, 0.2222, 0.9991], ["Ga", 0.7413, 0.0038, 0.0066], ["Ga", 0.5161, 0.7142, 0.9997], ["Ga", 0.7401, 0.5141, 0.0116], ["Tb", 0.8483, 0.391, 0.8946], ["B", 0.0818, 0.3089, 0.8976], ["O", 0.452, 0.9503, 0.6102], ["O", 0.1278, 0.3765, 0.6824], ["O", 0.5377, 0.407, 0.8245], ["O", 0.6534, 0.4584, 0.8853], ["O", 0.9993, 0.1625, 0.5551], ["B", 0.2852, 0.484, 0.9165], ["Tb", 0.1179, 0.1272, 0.6135], ["O", 0.9524, 0.013, 0.6309], ["O", 0.1971, 0.2774, 0.8973], ["O", 0.8932, 0.5873, 0.9023], ["Tb", 0.6738, 0.033, 0.5733], ["O", 0.7913, 0.4919, 0.9557], ["O", 0.8724, 0.3934, 0.4735], ["B", 0.0802, 0.275, 0.6984], ["B", 0.4593, 0.0535, 0.8685], ["O", 0.6705, 0.8499, 0.601], ["O", 0.3345, 0.9919, 0.9501], ["Tb", 0.02, 0.5496, 0.6894], ["Tb", 0.7654, 0.5326, 0.519], ["B", 0.0125, 0.9107, 0.6251], ["O", 0.4259, 0.1684, 0.8743], ["O", 0.6086, 0.9437, 0.5074], ["O", 0.0042, 0.5735, 0.6183], ["B", 0.3238, 0.6459, 0.6625], ["B", 0.4102, 0.0508, 0.5927], ["O", 0.3381, 0.753, 0.6443], ["O", 0.2683, 0.4643, 0.8072], ["O", 0.7685, 0.2192, 0.8798], ["O", 0.6715, 0.0782, 0.6447], ["B", 0.8385, 0.8074, 0.9533], ["B", 0.5382, 0.5757, 0.6595], ["B", 0.4122, 0.5058, 0.5767], ["O", 0.5965, 0.5719, 0.9957], ["O", 0.2993, 0.7857, 0.5538], ["O", 0.4235, 0.065, 0.6872], ["O", 0.4873, 0.1435, 0.5873], ["Tb", 0.6017, 0.29, 0.6314], ["O", 0.9592, 0.8007, 0.9545], ["B", 0.7016, 0.2707, 0.5355], ["O", 0.5846, 0.6888, 0.6537], ["Tb", 0.0738, 0.6819, 0.9026], ["O", 0.8556, 0.4616, 0.6862], ["O", 0.6363, 0.5954, 0.8305], ["B", 0.6053, 0.4824, 0.8455], ["Tb", 0.0489, 0.7302, 0.7835], ["O", 0.2217, 0.2323, 0.7978], ["O", 0.9202, 0.8855, 0.4666], ["O", 0.5356, 0.7572, 0.5254], ["O", 0.8148, 0.1163, 0.7488], ["O", 0.8395, 0.3285, 0.743], ["O", 0.9641, 0.8121, 0.6075], ["Tb", 0.4846, 0.7663, 0.5953], ["B", 0.8135, 0.3607, 0.7008], ["O", 0.9897, 0.8542, 0.8424], ["O", 0.7097, 0.2264, 0.5755], ["Tb", 0.4548, 0.8698, 0.7906], ["Tb", 0.282, 0.4021, 0.6402], ["O", 0.0409, 0.5568, 0.7562], ["O", 0.2702, 0.7506, 0.7883], ["O", 0.1214, 0.6347, 0.9764], ["B", 0.2919, 0.7244, 0.5163], ["O", 0.5405, 0.0009, 0.8954], ["O", 0.8155, 0.2466, 0.8086], ["O", 0.8565, 0.0008, 0.5485], ["O", 0.0717, 0.6703, 0.5445], ["O", 0.436, 0.3889, 0.5843], ["O", 0.9061, 0.722, 0.691], ["O", 0.9233, 0.6395, 0.4958], ["O", 0.0603, 0.9644, 0.5439], ["Tb", 0.0937, 0.4147, 0.7976], ["O", 0.499, 0.5811, 0.5602], ["O", 0.4873, 0.2979, 0.955], ["Tb", 0.2474, 0.9656, 0.5143], ["B", 0.9529, 0.934, 0.8664], ["B", 0.862, 0.812, 0.7142], ["O", 0.0192, 0.1974, 0.6742], ["Tb", 0.3669, 0.3223, 0.8333], ["O", 0.4702, 0.7226, 0.8458], ["O", 0.3709, 0.6404, 0.5034], ["O", 0.5798, 0.9508, 0.7466], ["O", 0.1717, 0.1463, 0.978], ["B", 0.4919, 0.6353, 0.5172], ["O", 0.1838, 0.525, 0.9023], ["O", 0.6643, 0.3819, 0.5292], ["O", 0.4247, 0.2718, 0.6652], ["O", 0.4744, 0.7073, 0.945], ["O", 0.7316, 0.7678, 0.4999], ["O", 0.2541, 0.1521, 0.6609], ["O", 0.2412, 0.7646, 0.8902], ["B", 0.5847, 0.7036, 0.8308], ["Tb", 0.3304, 0.1901, 0.9348], ["O", 0.0895, 0.6242, 0.8369], ["O", 0.2946, 0.0649, 0.577], ["O", 0.3721, 0.8888, 0.464], ["Tb", 0.0659, 0.3381, 0.5354], ["O", 0.4154, 0.5669, 0.6718], ["O", 0.2247, 0.2835, 0.4982], ["O", 0.156, 0.8059, 0.7289], ["B", 0.1779, 0.181, 0.7626], ["O", 0.0207, 0.3523, 0.8634], ["B", 0.7723, 0.1741, 0.8394], ["O", 0.6362, 0.8004, 0.8122], ["Tb", 0.2875, 0.6223, 0.8428], ["O", 0.136, 0.0724, 0.4666], ["B", 0.0316, 0.6064, 0.5114], ["O", 0.3791, 0.4674, 0.8886], ["O", 0.8279, 0.6273, 0.5789], ["O", 0.1326, 0.9115, 0.6348], ["O", 0.4014, 0.9784, 0.8425], ["O", 0.5944, 0.4771, 0.6503], ["O", 0.0935, 0.2597, 0.7423], ["O", 0.9256, 0.4539, 0.5615], ["O", 0.2056, 0.762, 0.4886], ["O", 0.6611, 0.1161, 0.9746], ["O", 0.5691, 0.5752, 0.488], ["B", 0.968, 0.0465, 0.5479], ["Tb", 0.359, 0.2424, 0.5452], ["Tb", 0.9218, 0.8126, 0.5348], ["Tb", 0.5232, 0.4884, 0.937], ["O", 0.3164, 0.4682, 0.9581], ["Tb", 0.743, 0.9433, 0.7775], ["Tb", 0.7189, 0.0495, 0.9087], ["O", 0.7749, 0.7037, 0.9495], ["O", 0.9124, 0.0056, 0.8927], ["O", 0.7254, 0.1963, 0.5017], ["O", 0.0063, 0.3013, 0.9345], ["Tb", 0.8402, 0.1034, 0.6779], ["B", 0.2623, 0.7919, 0.748], ["Tb", 0.3996, 0.8467, 0.9065], ["B", 0.8212, 0.2272, 0.7652], ["Tb", 0.5732, 0.9456, 0.6773], ["O", 0.2013, 0.0749, 0.7462], ["O", 0.7819, 0.8916, 0.6953], ["Tb", 0.1615, 0.7089, 0.6043], ["O", 0.3618, 0.8402, 0.7298], ["O", 0.2116, 0.5993, 0.6648], ["O", 0.7343, 0.0608, 0.8344], ["Tb", 0.2437, 0.9659, 0.694], ["O", 0.7775, 0.9111, 0.9576], ["O", 0.8881, 0.8263, 0.7558], ["O", 0.4025, 0.0944, 0.502], ["B", 0.8211, 0.5974, 0.9353], ["B", 0.9247, 0.5494, 0.5875], ["O", 0.0844, 0.5096, 0.4932], ["B", 0.6263, 0.824, 0.5096], ["O", 0.193, 0.3001, 0.5867], ["Tb", 0.7835, 0.7301, 0.6354], ["B", 0.372, 0.1649, 0.6714], ["O", 0.7518, 0.2795, 0.6775], ["O", 0.3073, 0.5501, 0.5904]]}, "structure_after_r2scan": {"lattice_angstrom": [[11.336, 0.0, 0.0], [0.0, 11.336, 0.0], [0.0, 0.0, 31.952]], "sites_fractional": [["Ga", 0.9987, 0.9889, 0.4385], ["Ga", 0.2104, 0.201, 0.4453], ["Ga", 0.9786, 0.4807, 0.4422], ["Ga", 0.2636, 0.7765, 0.4343], ["Ga", 0.4704, 0.9965, 0.4645], ["Ga", 0.7672, 0.2682, 0.4528], ["Ga", 0.5062, 0.5168, 0.4352], ["Ga", 0.7843, 0.7934, 0.4427], ["As", 0.1174, 0.3621, 0.4006], ["As", 0.3778, 0.1223, 0.4039], ["As", 0.1218, 0.8758, 0.3912], ["As", 0.37, 0.6281, 0.3952], ["As", 0.6283, 0.3709, 0.4021], ["As", 0.8687, 0.1303, 0.403], ["As", 0.6207, 0.8889, 0.4046], ["As", 0.8726, 0.6283, 0.4003], ["Ga", 0.9946, 0.2466, 0.3548], ["Ga", 0.2565, 0.006, 0.3546], ["Ga", 0.9965, 0.7445, 0.3529], ["Ga", 0.2419, 0.4909, 0.3552], ["Ga", 0.4947, 0.247, 0.3567], ["Ga", 0.7457, 0.0009, 0.3569], ["Ga", 0.5098, 0.7581, 0.3557], ["Ga", 0.7501, 0.502, 0.3553], ["As", 0.125, 0.125, 0.3104], ["As", 0.375, 0.375, 0.3104], ["As", 0.125, 0.625, 0.3104], ["As", 0.375, 0.875, 0.3104], ["As", 0.625, 0.125, 0.3104], ["As", 0.875, 0.375, 0.3104], ["As", 0.625, 0.625, 0.3104], ["As", 0.875, 0.875, 0.3104], ["Ga", 0.0, 0.0, 0.2661], ["Ga", 0.25, 0.25, 0.2661], ["Ga", 0.0, 0.5, 0.2661], ["Ga", 0.25, 0.75, 0.2661], ["Ga", 0.5, 0.0, 0.2661], ["Ga", 0.75, 0.25, 0.2661], ["Ga", 0.5, 0.5, 0.2661], ["Ga", 0.75, 0.75, 0.2661], ["As", 0.125, 0.375, 0.2217], ["As", 0.375, 0.125, 0.2217], ["As", 0.125, 0.875, 0.2217], ["As", 0.375, 0.625, 0.2217], ["As", 0.625, 0.375, 0.2217], ["As", 0.875, 0.125, 0.2217], ["As", 0.625, 0.875, 0.2217], ["As", 0.875, 0.625, 0.2217], ["Ga", 0.0, 0.25, 0.1774], ["Ga", 0.25, 0.0, 0.1774], ["Ga", 0.0, 0.75, 0.1774], ["Ga", 0.25, 0.5, 0.1774], ["Ga", 0.5, 0.25, 0.1774], ["Ga", 0.75, 0.0, 0.1774], ["Ga", 0.5, 0.75, 0.1774], ["Ga", 0.75, 0.5, 0.1774], ["As", 0.125, 0.125, 0.133], ["As", 0.375, 0.375, 0.133], ["As", 0.125, 0.625, 0.133], ["As", 0.375, 0.875, 0.133], ["As", 0.625, 0.125, 0.133], ["As", 0.875, 0.375, 0.133], ["As", 0.625, 0.625, 0.133], ["As", 0.875, 0.875, 0.133], ["Ga", 0.0013, 0.0015, 0.0874], ["Ga", 0.2531, 0.2521, 0.0863], ["Ga", 0.0004, 0.4977, 0.0889], ["Ga", 0.2503, 0.752, 0.0896], ["Ga", 0.4989, 0.9982, 0.0885], ["Ga", 0.7632, 0.2395, 0.0891], ["Ga", 0.4986, 0.4963, 0.0881], ["Ga", 0.7471, 0.754, 0.0895], ["As", 0.1211, 0.3781, 0.041], ["As", 0.3869, 0.1279, 0.0424], ["As", 0.1323, 0.8801, 0.0433], ["As", 0.3662, 0.624, 0.046], ["As", 0.6354, 0.3618, 0.0484], ["As", 0.8888, 0.1265, 0.038], ["As", 0.6154, 0.8665, 0.0426], ["As", 0.8795, 0.6329, 0.047], ["Ga", 0.0357, 0.2402, 0.9891], ["Ga", 0.2449, 0.0153, 0.9991], ["Ga", 0.0221, 0.7383, 0.0031], ["Ga", 0.2203, 0.5316, 0.9997], ["Ga", 0.5495, 0.2239, 0.999], ["Ga", 0.7364, 0.0061, 0.0048], ["Ga", 0.5092, 0.7145, 0.9991], ["Ga", 0.7354, 0.516, 0.0113], ["Tb", 0.8382, 0.392, 0.8956], ["B", 0.0713, 0.3108, 0.8983], ["O", 0.4461, 0.9462, 0.599], ["O", 0.0902, 0.3706, 0.6793], ["O", 0.5289, 0.4027, 0.8234], ["O", 0.6434, 0.4619, 0.8838], ["O", 0.9756, 0.1567, 0.5516], ["B", 0.2779, 0.4808, 0.9151], ["Tb", 0.0913, 0.1233, 0.6112], ["O", 0.9223, 0.0081, 0.6281], ["O", 0.1872, 0.2813, 0.8975], ["O", 0.8816, 0.5908, 0.9002], ["Tb", 0.6489, 0.0133, 0.5758], ["O", 0.7848, 0.4963, 0.9549], ["O", 0.8645, 0.3906, 0.4727], ["B", 0.0536, 0.2683, 0.6983], ["B", 0.4451, 0.0528, 0.8684], ["O", 0.662, 0.8152, 0.5921], ["O", 0.3246, 0.9948, 0.9493], ["Tb", 0.9956, 0.5468, 0.6887], ["Tb", 0.7476, 0.5252, 0.5173], ["B", 0.987, 0.9074, 0.625], ["O", 0.4155, 0.168, 0.8751], ["O", 0.5876, 0.9331, 0.505], ["O", 0.9856, 0.5681, 0.6171], ["B", 0.3035, 0.6397, 0.6595], ["B", 0.3962, 0.0508, 0.5881], ["O", 0.3144, 0.746, 0.6404], ["O", 0.2621, 0.4641, 0.804], ["O", 0.7577, 0.2242, 0.8762], ["O", 0.6463, 0.0453, 0.6447], ["B", 0.8319, 0.8108, 0.9521], ["B", 0.5196, 0.5973, 0.6578], ["B", 0.3787, 0.5025, 0.575], ["O", 0.5933, 0.5756, 0.9949], ["O", 0.2796, 0.7752, 0.5511], ["O", 0.3961, 0.062, 0.6792], ["O", 0.4712, 0.1456, 0.5841], ["Tb", 0.5833, 0.3141, 0.6195], ["O", 0.9527, 0.8019, 0.9536], ["B", 0.6946, 0.2661, 0.5419], ["O", 0.552, 0.7165, 0.6609], ["Tb", 0.0649, 0.6818, 0.901], ["O", 0.8217, 0.4697, 0.6807], ["O", 0.6212, 0.5941, 0.8275], ["B", 0.5944, 0.4814, 0.844], ["Tb", 0.0366, 0.7288, 0.7832], ["O", 0.199, 0.2365, 0.7986], ["O", 0.9057, 0.8796, 0.4665], ["O", 0.5121, 0.7452, 0.5207], ["O", 0.7879, 0.1217, 0.7454], ["O", 0.8097, 0.3321, 0.7363], ["O", 0.946, 0.8039, 0.6089], ["Tb", 0.4652, 0.7603, 0.5914], ["B", 0.7829, 0.3647, 0.6943], ["O", 0.9867, 0.8338, 0.8489], ["O", 0.7054, 0.202, 0.5781], ["Tb", 0.4343, 0.8706, 0.7914], ["Tb", 0.2518, 0.3901, 0.6386], ["O", 0.0211, 0.5579, 0.7551], ["O", 0.2607, 0.7471, 0.7845], ["O", 0.1171, 0.636, 0.9747], ["B", 0.2702, 0.7151, 0.5133], ["O", 0.5296, 0.9969, 0.8931], ["O", 0.7939, 0.2551, 0.8039], ["O", 0.8317, 0.9955, 0.5451], ["O", 0.0503, 0.6712, 0.5429], ["O", 0.4091, 0.3874, 0.5835], ["O", 0.8752, 0.7188, 0.6912], ["O", 0.902, 0.6362, 0.4947], ["O", 0.0369, 0.9584, 0.544], ["Tb", 0.0815, 0.4226, 0.7998], ["O", 0.4658, 0.5764, 0.5584], ["O", 0.485, 0.3, 0.9545], ["Tb", 0.2267, 0.9573, 0.5136], ["B", 0.9447, 0.9228, 0.8674], ["B", 0.838, 0.8087, 0.7161], ["O", 0.0002, 0.181, 0.676], ["Tb", 0.3564, 0.3205, 0.8323], ["O", 0.4597, 0.7242, 0.8452], ["O", 0.3477, 0.63, 0.4994], ["O", 0.5534, 0.9618, 0.7485], ["O", 0.1622, 0.1463, 0.978], ["B", 0.4668, 0.6239, 0.5148], ["O", 0.1792, 0.5271, 0.9006], ["O", 0.656, 0.3799, 0.5483], ["O", 0.4144, 0.2735, 0.6601], ["O", 0.4605, 0.7034, 0.9447], ["O", 0.7089, 0.7558, 0.4963], ["O", 0.2336, 0.171, 0.6581], ["O", 0.2307, 0.7669, 0.8862], ["B", 0.5719, 0.7029, 0.8282], ["Tb", 0.3221, 0.1964, 0.936], ["O", 0.0817, 0.6119, 0.8345], ["O", 0.2765, 0.0629, 0.5769], ["O", 0.3548, 0.8841, 0.4622], ["Tb", 0.0423, 0.3305, 0.5296], ["O", 0.4012, 0.5648, 0.6666], ["O", 0.2081, 0.2848, 0.4943], ["O", 0.1399, 0.8073, 0.7272], ["B", 0.154, 0.1865, 0.7636], ["O", 0.0099, 0.3552, 0.8643], ["B", 0.7547, 0.1814, 0.8355], ["O", 0.6201, 0.7986, 0.8079], ["Tb", 0.2819, 0.62, 0.8414], ["O", 0.1219, 0.0691, 0.4657], ["B", 0.0125, 0.6075, 0.5095], ["O", 0.3718, 0.4638, 0.8871], ["O", 0.8121, 0.6178, 0.5764], ["O", 0.1076, 0.9169, 0.6352], ["O", 0.3819, 0.9808, 0.8428], ["O", 0.5961, 0.5212, 0.6405], ["O", 0.0721, 0.2641, 0.7422], ["O", 0.9135, 0.4481, 0.5594], ["O", 0.1866, 0.7571, 0.4856], ["O", 0.655, 0.1185, 0.9732], ["O", 0.5467, 0.5538, 0.4884], ["B", 0.9434, 0.0399, 0.5457], ["Tb", 0.3333, 0.24, 0.5435], ["Tb", 0.8889, 0.8047, 0.538], ["Tb", 0.5162, 0.4895, 0.9369], ["O", 0.3073, 0.4612, 0.9567], ["Tb", 0.7243, 0.9466, 0.7753], ["Tb", 0.7061, 0.0545, 0.9063], ["O", 0.7666, 0.7084, 0.9478], ["O", 0.8973, 0.0059, 0.8867], ["O", 0.7085, 0.2156, 0.5028], ["O", 0.9963, 0.301, 0.9349], ["Tb", 0.8075, 0.0993, 0.6749], ["B", 0.2483, 0.7939, 0.7448], ["Tb", 0.3872, 0.8471, 0.9073], ["B", 0.7953, 0.2334, 0.7606], ["Tb", 0.5402, 0.9277, 0.6821], ["O", 0.178, 0.0798, 0.7473], ["O", 0.7551, 0.8912, 0.7014], ["Tb", 0.1373, 0.7064, 0.603], ["O", 0.3446, 0.8493, 0.7267], ["O", 0.1941, 0.59, 0.6645], ["O", 0.7145, 0.0691, 0.831], ["Tb", 0.2154, 0.9769, 0.6937], ["O", 0.773, 0.916, 0.9553], ["O", 0.8742, 0.8228, 0.7572], ["O", 0.3791, 0.0876, 0.5014], ["B", 0.8122, 0.6016, 0.934], ["B", 0.9098, 0.5424, 0.5854], ["O", 0.0698, 0.5137, 0.4908], ["B", 0.6042, 0.8131, 0.5064], ["O", 0.1667, 0.2948, 0.5828], ["Tb", 0.7492, 0.6924, 0.6365], ["B", 0.3549, 0.1699, 0.6661], ["O", 0.7242, 0.2838, 0.6697], ["O", 0.2715, 0.5407, 0.5874]]}, "definitions": "The barrier for holes is the channel's valence edge less the insulator's, and that for electrons is the insulator's conduction edge less the channel's. By our own rule, the glass's valence edge passes over one filled level for every 20 anions, which in oxides usually puts it 0.2 to 0.7 eV under the highest, and with nitrogen can put it further. Its conduction edge passes over up to as many empty levels that are spread over fewer than ten atoms.", "run_times": ["r²SCAN and HSE06 on the channel's crystal in our DFT code (8 atoms): 46 s on 16 vCPUs (Intel Xeon).", "melt, quench and vibrations of the glass with PET-MAD, 6 runs (110 atoms): 1,417 to 1,731 s each on 4 vCPUs (Intel Xeon).", "r²SCAN relaxation of the glass in our DFT code, 6 runs (110 atoms): 133 to 554 s each on 16 vCPUs (AMD EPYC, Intel Xeon).", "levels of the glass in our DFT code, once with HSE06 and twice with dielectric-dependent PBE0, 6 runs (110 atoms): 217 to 412 s each on 16 vCPUs (AMD EPYC).", "melt and quench of the insulator on the channel with PET-MAD, 10 runs (240 atoms): 623 to 1,440 s each on 16 vCPUs (AMD EPYC, Intel Xeon).", "r²SCAN relaxation of the stack in our DFT code, 10 runs (240 atoms): 239 to 449 s each on 16 vCPUs (AMD EPYC)."]}